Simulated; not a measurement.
{"formula": "Ca2PtScO6", "space_group": "P2_1/c", "property": "magnetic moments under pressure", "method": {"name": "r²SCAN, from cells of slightly less and more volume with the shape and atoms relaxed, at 0 K", "program": "dft", "known_error": "In our tests of r²SCAN on three strongly magnetic metals, the net moment's fall with pressure was within 12% of the measured one in two of them, but three times too small in YFe₂, and in 29 crystals whose d ln m/d ln V was 1 or more, another meta-GGA found no magnetic order in half, and typically differed by a factor of two in the rest."}, "notes": ["The values leave out spin–orbit coupling.", "The remaining notes are on the crystal's structure and ground state.", "Without a U, r²SCAN can turn an insulating oxide or halide with moments into a metal.", "r²SCAN can give a metal moments that are too large, or that the real one lacks, and can choose the wrong order."], "caution": "The crystal's structure or ground state is in some doubt; see the notes after the results.", "structure": {"cell": {"a": 5.45, "b": 5.619, "c": 9.486, "beta": 124.8}, "sites": [["Ca", "4e", 0.2362, 0.0551, 0.7501], ["Pt", "2a", 0, 0, 0], ["Sc", "2d", 0.5, 0, 0.5], ["O", "4e", 0.1414, 0.2094, 0.4497], ["O", "4e", 0.2432, 0.6979, 0.4502], ["O", "4e", 0.3387, 0.0307, 0.2434]], "relaxed_in": "r²SCAN", "starting_structure": "a calculated one from the Alexandria database"}, "values": {"log_moment_slope_with_log_volume": 0.11, "hydrostatic_bulk_modulus_GPa": 168}, "ground_state": {"method": "r²SCAN", "program": "dft", "energy_above_hull_meV_per_atom": 17, "magnetic_order": "ferromagnetic"}, "notes_on_the_results": {"notes": ["With 2% less and more volume (steps of 0.02 in ln V), and the shape and atoms relaxed, in the same magnetic order, the pressure changes by +3.50 and −3.22 GPa, which is a bulk modulus of 168 GPa. Each 1% of volume changes a by 0.37%, b by 0.29% and c by 0.35%, and the angles too.", "The integral of the spin density's size, which is 0.11 μB per atom, changes by −0.23% when squeezed and by +0.22% when stretched, so d ln m/d ln V is 0.11. The net moment doesn't change.", "The remaining notes are on the crystal's structure and ground state.", "The moments vanish in a run with spin–orbit coupling, so the magnetic order that is given may exist only without it."]}, "run_times": {"this_property": ["r²SCAN relaxation in a fixed cell, 7 runs (20 atoms, 378 k-points, spin-polarised): from 42 s (2 steps) to 84 s (4 steps) on 16 vCPUs (AMD EPYC), summing to 7.7 min."]}}